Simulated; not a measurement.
{"formula": "Na2MgZnF6", "space_group": "P2_1/c", "property": "spin–orbit splittings at the band edges", "method": {"name": "r²SCAN with spin–orbit coupling", "program": "dft", "known_error": "In our tests on 11 semiconductors with no atom heavier than tellurium, r²SCAN's split-off energies were typically 5% under the measured ones (in Carrier and Wei, arXiv:cond-mat/0403409), while its gaps are usually too narrow, and its spin splittings have had only one test against measurement (Sakano et al., arXiv:1205.3005)."}, "notes": ["The bands, and so the gap, were made self-consistent with spin–orbit coupling, with no atom moved.", "The crystal has an inversion, which with time reversal keeps every level twofold, so no band's spins are split.", "The remaining notes are on the crystal's structure and ground state.", "The gap of a halide in r²SCAN is typically 25 to 35% too narrow, by our tests."], "values": {"r²SCAN_gap_without_the_coupling_eV": 6.21, "r²SCAN_gap_with_the_coupling_eV": 6.21, "valence_top_at": "Γ", "conduction_bottom_at": "Γ", "valence_spin_splitting_meV": 0, "valence_spin_splitting_coefficient_α_eV_Å": 0, "conduction_spin_splitting_meV": 0, "conduction_spin_splitting_coefficient_α_eV_Å": 0}, "structure": {"cell": {"a": 5.342, "b": 5.535, "c": 9.342, "beta": 124.8}, "sites": [["Na", "4e", 0.2663, 0.0571, 0.7501], ["Mg", "2a", 0, 0, 0], ["Zn", "2d", 0.5, 0, 0.5], ["F", "4e", 0.1443, 0.0355, 0.2469], ["F", "4e", 0.2492, 0.7049, 0.0543], ["F", "4e", 0.3516, 0.1988, 0.053]], "relaxed_in": "r²SCAN", "starting_structure": "a calculated one from the Alexandria database"}, "ground_state": {"method": "r²SCAN", "program": "dft", "energy_above_hull_meV_per_atom": 2, "magnetic_order": "none"}, "notes_on_the_results": {"notes": ["Without the coupling, neither edge is a threefold level that lies clear of the other bands, so no split-off energy is given."]}, "run_times": {"this_property": ["r²SCAN+SOC single point with band energies (20 atoms, 36 k-points, with a search for the band edges over many further k-points): 23 s on 16 vCPUs (Intel Xeon)."]}}